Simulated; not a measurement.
{"material": "amorphous SiO₂/largely crystalline HfO₂ with an oxide layer of 75% Ce and 25% Ga", "family": "dipole layers between amorphous silica and largely crystalline hafnia", "design": {"dopant": "Ce", "codopant": "Ga", "share": 25}, "added_cations_1e14_per_cm2": {"Ce": 5.44, "Ga": 1.81}, "method": "Learned potentials made this structure. NEP89 quenched the two films, and PET-MAD relaxed them, and then, with every mass set to 25 u, melted the middle of the stack at 5000 K, held it at 3200 K for 4.5 ps, cooled it to 1400 K in 9 ps and then to 100 K, and relaxed it. r²SCAN at 500 eV (PAW, Γ point, dipole correction) then relaxed it for up to 12 steps, towards 0.12 eV/Å. Atoms tagged 0 stayed where the potentials put them, and those tagged 2 moved as one body. The undoped stacks' and crystalline oxides' values were calculated beforehand in the DFT code, with the same PAW files. A threshold shift is the vacuum step of a blank, which is the same stack with a layer of HfO₂, less this stack's.", "check_against_measurements": "This method missed its check: for six elements, differences between mean shifts were 0.32 V off, where 0.25 was allowed and predicting no change gives 0.44. That supports a large change's direction, and not its size. The other quantities are unchecked. No measured shift was compared for Ce. No measured shift was compared for Ga.", "limits": "There is no silicon channel, gate metal or fixed charge, and the layer was put at the interface by hand. The potentials have no explicit long-range electrostatics. PET-MAD's energies favour large dipoles more than r²SCAN's do, so it probably exaggerates differences between layers. The slab's free faces can set its gap. The melt's height is fixed by an assumed volume for each oxide, which the added thickness mostly repeats.", "note": "This is one small glass. Its step scatters from glass to glass by 0.6 to 1.2 V, depending on the layer, so only the mean of many is a prediction. A state's shares are as the DFT code divides it among the atoms, and another division would give other shares.", "zero_of_the_shifts": "The blank only adds HfO₂ to HfO₂, which should shift nothing, yet its vacuum step lies 0.26 ± 0.05 V from that of the stack with no layer, for an unknown cause. So the zero of these shifts is unsure by about that much, and those from the blank were mostly more negative than the measured ones.", "threshold_shift_of_all_cells_V": {"mean": -0.463, "standard_error": 0.065, "cells": 123, "mean_from_the_stack_with_no_layer": -0.201}, "r2SCAN": {"vacuum_step_hafnia_less_silica_eV": -0.258, "slab_gap_eV": 0.72, "highest_filled_state_shares": {"O": 0.95, "Si": 0.0, "Hf": 0.05, "Ce": 0.0, "Ga": 0.0}, "lowest_empty_state_shares": {"O": 0.03, "Si": 0.0, "Hf": 0.0, "Ce": 0.97, "Ga": 0.0}, "threshold_shift_V": -0.708, "largest_force_left_eV_per_angstrom": 0.072, "dopants": {"Ce": {"effective_coordination_number": 4.87, "oxygen_bond_angstrom": 2.238, "share_of_its_oxygens_on_Si": 0.24, "share_of_its_oxygens_on_Hf": 0.72}, "Ga": {"effective_coordination_number": 3.88, "oxygen_bond_angstrom": 1.85, "share_of_its_oxygens_on_Si": 0.62, "share_of_its_oxygens_on_Hf": 0.12}}, "Si_O_Si_bridges": 41, "oxygens_on_one_Si": 14, "O_O_bonds": 0}, "HSE06_on_that_structure": {"vacuum_step_hafnia_less_silica_eV": -0.263, "slab_gap_eV": 2.201}, "structure_from_the_learned_potentials": {"cell_angstrom": [10.5, 10.5, 29.0], "elements": "O Si Si Si O O O Si O O O O O O O Si O O Si Si O O Si O O Si O O Si O Si O Si O Si O O O Si O O O O O Si Si O O O Si O O O O Si O O Si O O O O O Si O Si O Si Si Si O O O O Hf O O O Hf Hf O Hf O Hf Hf O O Hf O O O O Hf O O O O Hf Hf O O O Hf O O Hf O O O O Hf O Hf Hf O O Hf Hf Hf O O O O O O O O O Hf O O Hf Hf Hf Hf O O O O Hf O O O O O O O Ce O O O O O Ce O Ce Ga Ce O O Ce O O Ce Ga O O", "tags": "00010101100101010011101101110001011110000001000010010101011110101100010112121211111222221212111212222222112122211212121121221211112122121122211111111111111111111111111", "positions_angstrom": [[7.743, 0.365, 5.398], [9.655, 6.299, 8.016], [7.18, 1.645, 6.273], [0.635, 7.492, 13.361], [1.966, 5.513, 5.6], [2.976, 3.714, 9.682], [10.245, 7.582, 7.231], [2.13, 9.205, 10.138], [0.615, 1.242, 15.647], [6.762, 8.245, 5.203], [7.498, 1.3, 7.851], [1.116, 10.375, 10.65], [8.402, 5.485, 7.366], [5.562, 2.22, 17.97], [0.429, 5.288, 7.938], [9.309, 9.817, 13.302], [3.124, 0.401, 6.624], [3.268, 7.054, 7.362], [0.395, 6.626, 10.639], [3.944, 3.264, 10.924], [6.933, 6.237, 11.039], [9.973, 4.476, 5.646], [5.363, 5.882, 10.888], [4.727, 6.655, 12.184], [5.882, 6.712, 7.191], [3.695, 3.848, 14.015], [8.759, 9.428, 11.767], [7.117, 10.032, 9.955], [1.796, 0.036, 7.494], [5.55, 1.588, 6.073], [4.544, 6.226, 7.949], [1.568, 7.693, 10.3], [3.195, 3.532, 8.041], [9.636, 6.673, 9.592], [0.22, 3.857, 11.583], [10.266, 0.564, 13.013], [1.014, 5.152, 10.937], [1.057, 1.199, 8.388], [6.973, 10.341, 8.4], [4.412, 6.795, 5.064], [4.245, 4.676, 7.566], [9.366, 8.758, 5.212], [4.045, 2.17, 8.149], [5.246, 4.248, 10.845], [7.913, 9.271, 5.792], [8.308, 4.665, 5.969], [7.144, 5.593, 5.165], [2.264, 9.379, 8.54], [3.429, 3.615, 12.447], [2.872, 6.86, 5.784], [5.365, 10.351, 8.042], [4.703, 6.472, 9.531], [7.734, 9.245, 7.441], [3.491, 9.557, 10.956], [6.051, 6.814, 5.579], [0.611, 2.522, 10.706], [7.751, 3.126, 5.943], [8.255, 0.246, 10.886], [2.848, 0.728, 13.05], [4.23, 1.668, 10.994], [10.27, 7.088, 12.065], [1.903, 3.441, 7.029], [7.85, 9.856, 14.017], [0.908, 4.65, 6.506], [5.361, 10.338, 12.584], [3.953, 0.314, 11.92], [0.64, 10.018, 6.523], [0.274, 8.526, 6.032], [4.538, 0.976, 7.191], [0.426, 1.14, 9.894], [1.712, 7.989, 5.394], [7.633, 1.391, 11.797], [5.925, 7.693, 20.311], [2.087, 5.82, 22.115], [9.891, 2.646, 19.823], [10.06, 2.325, 21.908], [9.357, 0.78, 9.842], [2.088, 9.321, 22.118], [7.173, 0.182, 18.571], [5.063, 5.952, 19.668], [7.262, 4.245, 13.687], [7.165, 3.742, 18.617], [4.924, 8.105, 14.543], [3.554, 9.32, 23.515], [6.218, 0.577, 22.413], [7.333, 2.328, 22.116], [4.805, 5.826, 21.931], [6.218, 7.575, 22.414], [2.573, 3.045, 14.969], [4.848, 0.574, 23.888], [1.532, 5.638, 17.056], [7.664, 4.077, 23.932], [10.315, 9.156, 19.654], [5.92, 3.994, 20.279], [0.925, 3.958, 20.28], [7.33, 9.326, 22.118], [2.162, 7.869, 13.092], [3.553, 2.319, 23.515], [8.81, 2.325, 23.496], [10.102, 7.575, 23.863], [7.662, 0.578, 23.931], [10.059, 5.824, 21.908], [3.552, 5.82, 23.513], [4.805, 9.325, 21.932], [1.087, 7.729, 20.4], [4.32, 2.038, 16.372], [2.405, 7.569, 23.932], [5.781, 0.412, 20.195], [2.406, 4.07, 23.931], [4.849, 7.571, 23.888], [0.974, 0.57, 22.396], [7.762, 6.829, 13.504], [1.214, 1.6, 13.815], [0.973, 4.07, 22.393], [3.156, 0.264, 19.377], [2.405, 0.57, 23.936], [1.228, 4.691, 15.395], [8.81, 5.824, 23.496], [1.672, 0.876, 18.008], [3.462, 4.666, 19.575], [10.104, 4.072, 23.864], [0.592, 9.709, 17.821], [10.101, 0.575, 23.864], [4.849, 4.074, 23.889], [8.142, 0.539, 16.899], [4.806, 2.327, 21.932], [8.036, 1.864, 19.312], [8.414, 9.41, 19.324], [4.502, 9.184, 19.793], [10.426, 7.333, 18.398], [2.088, 2.319, 22.118], [4.344, 9.34, 16.144], [0.973, 7.571, 22.393], [8.809, 9.324, 23.496], [9.296, 2.034, 16.338], [7.332, 5.825, 22.116], [2.948, 2.547, 17.867], [5.382, 9.412, 17.907], [7.663, 7.574, 23.93], [6.218, 4.076, 22.414], [10.058, 9.325, 21.908], [0.595, 6.332, 14.485], [0.549, 0.613, 20.087], [0.737, 3.475, 13.103], [10.281, 8.716, 14.049], [8.576, 1.917, 14.472], [9.177, 4.259, 11.516], [6.788, 1.64, 13.765], [8.89, 4.282, 19.326], [7.726, 3.408, 16.709], [5.35, 0.562, 15.46], [0.112, 2.218, 18.0], [2.64, 8.271, 16.182], [7.957, 5.304, 15.496], [3.583, 7.372, 19.269], [6.547, 8.339, 12.837], [3.658, 7.048, 13.678], [1.603, 5.874, 19.335], [3.281, 5.374, 14.405], [5.0, 3.209, 14.721], [0.55, 7.843, 16.546], [8.952, 6.784, 16.193], [9.978, 3.984, 15.661], [4.143, 2.427, 19.752], [7.894, 5.253, 12.29], [3.094, 0.401, 16.532], [6.176, 5.444, 18.09]]}, "structure_after_r2SCAN": {"cell_angstrom": [10.5, 10.5, 29.0], "elements": "O Si Si Si O O O Si O O O O O O O Si O O Si Si O O Si O O Si O O Si O Si O Si O Si O O O Si O O O O O Si Si O O O Si O O O O Si O O Si O O O O O Si O Si O Si Si Si O O O O Hf O O O Hf Hf O Hf O Hf Hf O O Hf O O O O Hf O O O O Hf Hf O O O Hf O O Hf O O O O Hf O Hf Hf O O Hf Hf Hf O O O O O O O O O Hf O O Hf Hf Hf Hf O O O O Hf O O O O O O O Ce O O O O O Ce O Ce Ga Ce O O Ce O O Ce Ga O O", "tags": "00010101100101010011101101110001011110000001000010010101011110101100010112121211111222221212111212222222112122211212121121221211112122121122211111111111111111111111111", "positions_angstrom": [[7.743, 0.365, 5.398], [9.655, 6.299, 8.016], [7.18, 1.645, 6.273], [0.507, 7.533, 13.346], [1.966, 5.513, 5.6], [2.898, 3.723, 9.658], [10.245, 7.582, 7.231], [2.065, 9.206, 10.138], [0.406, 1.362, 15.691], [6.762, 8.245, 5.203], [7.498, 1.3, 7.851], [1.036, 10.371, 10.629], [8.402, 5.485, 7.366], [5.261, 2.286, 17.929], [0.429, 5.288, 7.938], [9.186, 9.858, 13.302], [3.124, 0.401, 6.624], [3.268, 7.054, 7.362], [0.33, 6.635, 10.652], [3.808, 3.305, 10.947], [6.84, 6.25, 11.022], [9.973, 4.476, 5.646], [5.273, 5.904, 10.906], [4.622, 6.696, 12.182], [5.882, 6.712, 7.191], [3.505, 3.924, 13.994], [8.668, 9.455, 11.775], [7.08, 10.039, 9.952], [1.796, 0.036, 7.494], [5.55, 1.588, 6.073], [4.544, 6.226, 7.949], [1.506, 7.692, 10.286], [3.195, 3.532, 8.041], [9.593, 6.667, 9.583], [0.102, 3.865, 11.59], [10.155, 0.594, 13.022], [0.931, 5.162, 10.987], [1.057, 1.199, 8.388], [6.973, 10.341, 8.4], [4.412, 6.795, 5.064], [4.245, 4.676, 7.566], [9.366, 8.758, 5.212], [4.045, 2.17, 8.149], [5.122, 4.272, 10.906], [7.913, 9.271, 5.792], [8.308, 4.665, 5.969], [7.144, 5.593, 5.165], [2.264, 9.379, 8.54], [3.211, 3.676, 12.432], [2.872, 6.86, 5.784], [5.365, 10.351, 8.042], [4.651, 6.486, 9.529], [7.734, 9.245, 7.441], [3.405, 9.582, 10.987], [6.051, 6.814, 5.579], [0.536, 2.544, 10.701], [7.751, 3.126, 5.943], [8.19, 0.277, 10.893], [2.71, 0.751, 13.078], [4.102, 1.712, 11.043], [10.156, 7.133, 12.042], [1.903, 3.441, 7.029], [7.727, 9.892, 14.014], [0.908, 4.65, 6.506], [5.241, 10.4, 12.61], [3.821, 0.351, 11.951], [0.64, 10.018, 6.523], [0.274, 8.526, 6.032], [4.538, 0.976, 7.191], [0.376, 1.156, 9.881], [1.712, 7.989, 5.394], [7.528, 1.393, 11.806], [5.554, 7.8, 20.236], [1.691, 5.933, 22.05], [9.537, 2.724, 19.772], [9.664, 2.438, 21.843], [9.301, 0.809, 9.852], [1.692, 9.434, 22.053], [6.807, 0.31, 18.481], [4.711, 6.061, 19.597], [7.104, 4.265, 13.64], [6.818, 3.834, 18.56], [4.786, 8.174, 14.488], [3.158, 9.432, 23.45], [5.822, 0.689, 22.348], [6.937, 2.441, 22.051], [4.409, 5.939, 21.866], [5.822, 7.687, 22.349], [2.391, 3.12, 14.959], [4.452, 0.686, 23.823], [1.255, 5.743, 17.033], [7.268, 4.189, 23.867], [9.948, 9.27, 19.587], [5.572, 4.107, 20.202], [0.565, 4.057, 20.218], [6.934, 9.439, 22.054], [2.025, 7.916, 13.049], [3.157, 2.432, 23.45], [8.414, 2.438, 23.431], [9.707, 7.688, 23.798], [7.266, 0.69, 23.866], [9.663, 5.937, 21.843], [3.156, 5.933, 23.448], [4.409, 9.438, 21.867], [0.739, 7.855, 20.332], [4.064, 2.102, 16.307], [2.009, 7.682, 23.867], [5.433, 0.505, 20.125], [2.01, 4.183, 23.866], [4.453, 7.684, 23.824], [0.578, 0.683, 22.331], [7.593, 6.872, 13.476], [1.07, 1.631, 13.861], [0.578, 4.182, 22.328], [2.812, 0.398, 19.295], [2.009, 0.682, 23.871], [1.006, 4.745, 15.408], [8.414, 5.936, 23.431], [1.353, 0.972, 17.883], [3.119, 4.748, 19.514], [9.708, 4.184, 23.799], [0.3, 9.785, 17.762], [9.705, 0.687, 23.799], [4.453, 4.186, 23.825], [7.807, 0.705, 16.811], [4.41, 2.439, 21.868], [7.689, 1.969, 19.258], [8.059, 9.534, 19.203], [4.149, 9.293, 19.745], [10.068, 7.424, 18.356], [1.692, 2.431, 22.053], [4.08, 9.422, 16.072], [0.577, 7.684, 22.329], [8.413, 9.437, 23.431], [9.02, 2.173, 16.332], [6.936, 5.938, 22.052], [2.651, 2.648, 17.766], [5.05, 9.519, 17.852], [7.268, 7.687, 23.865], [5.822, 4.188, 22.349], [9.663, 9.437, 21.843], [0.438, 6.367, 14.454], [0.166, 0.72, 20.021], [0.561, 3.476, 13.125], [10.152, 8.751, 14.04], [8.47, 2.008, 14.412], [9.066, 4.29, 11.5], [6.652, 1.749, 13.768], [8.563, 4.373, 19.2], [7.399, 3.495, 16.627], [5.11, 0.64, 15.4], [-0.19, 2.332, 17.96], [2.415, 8.341, 16.036], [7.705, 5.402, 15.504], [3.227, 7.475, 19.201], [6.407, 8.42, 12.859], [3.514, 7.101, 13.655], [1.229, 5.971, 19.332], [3.118, 5.446, 14.405], [4.815, 3.269, 14.666], [0.266, 7.916, 16.512], [8.712, 6.96, 16.081], [9.706, 4.139, 15.674], [3.768, 2.553, 19.685], [7.784, 5.285, 12.286], [2.828, 0.479, 16.442], [5.836, 5.542, 18.011]]}, "run_times": ["melt and quench of 2 cells with the learned potential PET-MAD, 64 runs (167 atoms): 2,063 to 5,001 s each on 4 vCPUs (AMD EPYC, Intel Xeon).", "r²SCAN relaxation, 128 runs (167 atoms): 434 to 13,799 s each on 16 vCPUs (AMD EPYC, Intel Xeon).", "HSE06 single point, 4 runs (167 atoms): 563 to 1,136 s each on 16 vCPUs (AMD EPYC, Intel Xeon)."]}